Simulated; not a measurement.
{"formula": "RbPuSnSe3", "space_group": "P2_1/m", "property": "refractive index and optical absorption", "method": {"name": "r²SCAN+rVV10 by independent particles, moved to HSE06's gap, without excitons, local fields, phonons or spin–orbit coupling", "program": "dft", "known_error": "We have no test on magnets, and in our tests on 54 other crystals with direct gaps over 1.2 eV, it missed the refractive index measured below the gap by 3% on average."}, "notes": ["Spin–orbit coupling, which is left out, splits a partly filled f shell, and may change the gap and this spectrum markedly.", "The onsets share the error of HSE06's gap. We have no test on such magnets, and in our tests on four magnetic dioxides of actinides HSE06 missed the measured gap by 0.3 eV on average.", "The remaining notes are on the crystal's structure and ground state.", "A partly filled 5f shell has several states in r²SCAN, and a calculation can end in one that is up to 0.1 eV per atom above the lowest, with another gap and another ranking of the magnetic orders.", "r²SCAN puts the filled 5f levels of plutonium too high and the empty ones too low, so the real gap may be much wider than r²SCAN's.", "The ground state's two gaps alone don't show whether spin–orbit coupling has inverted the bands.", "With spin–orbit coupling a gap in r²SCAN+rVV10 is usually too narrow, unless the bands are inverted, so it needn't be nearer the real one than the gap without.", "r²SCAN+rVV10 can choose the wrong magnetic order, or give one to a crystal that really has none."], "caution": "Some of these results are doubtful; see the notes after them.", "values": {"refractive_index_at_long_wavelengths": 2.52, "electronic_permittivity": 6.36, "refractive_index_at_589_nm": 2.78, "refractive_index_at_589_nm_by_polarisation": {"at 5° from c": 2.45, "nearly perpendicular to the bc plane": 2.64, "along b": 3.19}, "birefringence_at_long_wavelengths": 0.442, "birefringence_at_589_nm": 0.742, "abbe_number": null, "onset_of_direct_absorption_at_1_per_μm_eV": 1.81, "onset_above_band_gap_eV": 0.33, "onset_of_direct_absorption_at_10_per_μm_eV": 2.88, "direct_absorption_at_589_nm_per_μm": 4.5, "efficiency_of_an_ideal_solar_cell_0.5_μm_thick_by_direct_absorption_percent": 22.8}, "structure": {"cell": {"a": 8.769, "b": 4.249, "c": 11.34, "beta": 107.57}, "sites": [["Rb", "2e", 0.2243, 0.25, 0.2639], ["Pu", "2e", 0.6398, 0.25, 0.1535], ["Sn", "2e", 0.1416, 0.25, 0.5591], ["Se", "2e", 0.1135, 0.25, 0.7844], ["Se", "2e", 0.5973, 0.25, 0.8917], ["Se", "2e", 0.6489, 0.25, 0.4165]], "relaxed_in": "r²SCAN+rVV10", "starting_structure": "a calculated one from the Alexandria database"}, "ground_state": {"method": "r²SCAN+rVV10", "program": "dft", "energy_above_hull_meV_per_atom": 38, "magnetic_order": "ferromagnetic", "kind_of_order_is_decided_in_this_method": false}, "notes_on_the_results": {"notes": ["Every transition is moved up by 0.91 eV, which makes the least direct gap 1.48 eV, as in HSE06. That is also its band gap.", "The transition across r²SCAN+rVV10's least direct gap, at Γ, is weak: its Kane energy 2|p|²/m is 0.04 eV, as a mean over polarisations. The first transition at that point whose mean Kane energy is 1 eV or more lies 1.29 eV higher.", "Direct absorption that is under 1 per μm, but can still matter in a thick piece, begins at the least direct gap of 1.48 eV.", "Some polarisation reaches 1 per μm at 1.74 eV, and at 2.03 eV all of them do, a spread of 0.30 eV. The first polarisation lies along b and the last at 30° from a, 90° apart.", "Up to 8 eV, the mean ε₂, smoothed by 0.1 eV, has peaks of 7.3 at 3.2 eV and 7.2 at 5.3 eV.", "Light of 589 nm lies above the direct gap, so the index there is the real part of a complex one, which we haven't tested and which can change fast with the wavelength. The mean index rises by 0.0386 from 656 to 486 nm, for an Abbe number of 46.1, which doesn't count, since the crystal absorbs at or near those wavelengths.", "Sunlight (AM1.5G) offers 29.7 mA/cm² above the band gap of 1.48 eV, of which a film 500 nm thick on a mirror, with no reflection at its front, absorbs 21.2. With only the radiative loss of a perfect absorber with that gap, a film's efficiency would be 22.8%. That is as uncertain as the absorption near the edge.", "The shift exceeds the gap that it corrects, so the strength of the absorption near the edge is uncertain. Where that absorption is strong, the index is uncertain too, even at long wavelengths. In a magnet one shift for all transitions is crude, and those within an ion's own shell, which colour many such crystals, are missing. With Pu, spin–orbit coupling could lower the edge by anything from almost nothing to about 1.2 eV, and no value from this spectrum is corrected for that. If p, d or f levels of Pu form a band edge, spin–orbit coupling mixes them, which can brighten a weak or forbidden transition, though not one that parity forbids, and can shrink the spread between polarisations. r²SCAN+rVV10 misplaces the f levels of Pu, so the transitions from or to them are unreliable.", "The remaining notes are on the crystal's structure and ground state.", "The ground state's moments on plutonium are the spins alone, without the orbital moments that spin–orbit coupling brings. The real moments on plutonium, and their order, may be quite different, or they may vanish.", "The magnetic order is undecided, since the lowest states are too close to rank with confidence."]}, "run_times": {"this_property": ["HSE06 single point with band energies, 2 runs (12 atoms, 18 k-points, bands at 8 k-points, spin-polarised): 21 to 22 min each on 16 vCPUs (Intel Xeon).", "PBEsol+U single point, 2 runs (12 atoms, 8 k-points, spin-polarised): 26 to 52 s each on 4 vCPUs (Intel Xeon).", "PBEsol+U search for the lowest filling of the orbitals (12 atoms, 8 k-points, spin-polarised, light settings): 5.5 min on 4 vCPUs (Intel Xeon).", "r²SCAN+rVV10 single point with independent-particle optics, 2 runs (12 atoms, 120 k-points, spin-polarised): 3.4 min (1 k-point for the optics, 45 empty bands) and 7.7 min (94 empty bands, k·p interpolation between the k-points) on 16 vCPUs.", "Together these used 15 vCPU-hours."]}}